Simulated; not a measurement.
{"formula": "Ti6FeNi", "space_group": "I4/mmm", "property": "magnetic ground state among collinear orders", "method": {"name": "r²SCAN", "program": "dft", "known_error": "On metals of V to Ni other than oxides and halides in our tests, it told rightly whether a magnet has a net moment or is an antiferromagnet in 82 of 96, made strong magnets' net moments 14% too large on average, and gave moments to 13 of 22 that have no magnetic order. Its competing phases and elements may have used any of our builds. Put on one zero, their energies agreed within 0.13 meV per atom in nine of ten, but about one magnetic run in fifty ended in another state."}, "notes": ["The moments are spins alone, and a site's is that within a sphere whose radius is about 0.4 of its atom's shortest bond.", "A label such as Ti1 counts that element's sites, in the structure's order.", "r²SCAN puts the magnetic metals Cr, Fe and Co too low in energy beside many of their compounds, so one that has been made can seem unstable, most of all where that element is among its competing phases.", "Plain r²SCAN's moments in the antiferromagnetic metals that we tested were about right where the measured ones are large, but 1 to 2 μB too high where those are about 2 μB or less. Plain r²SCAN also gives moments, small or large, to many metals that have no magnetic order."], "caution": "Some of these results are doubtful; see the notes after them.", "values": {"magnetic_order": "antiferromagnetic", "kind_of_order_is_decided_in_this_method": false, "net_moment_μB_per_formula_unit": 0.0, "site_moments_μB": {"Ti1": [0.2, -0.2], "Ti2": [0.14, -0.14], "Fe": [1.21, -1.21], "Ni": [0.48, -0.48]}, "list_of_orders": [{"order": "parallel spins", "energy_meV_per_magnetic_atom": 0}, {"order": "the ground state's order (spins opposed in none of the Fe–Ni pairs at 2.99 Å and all at 6.77 Å)", "energy_meV_per_magnetic_atom": 1.0}, {"order": "parallel spins on Fe (0.2 μB on Ni)", "energy_meV_per_magnetic_atom": 11.2}, {"order": "spins opposed in 1/4 of the Fe–Ni pairs at 2.99 Å and none at 6.77 Å", "energy_meV_per_magnetic_atom": 24}]}, "structure": {"cell": {"a": 4.221, "c": 13.592}, "sites": [["Ti", "4e", 0, 0, 0.248], ["Ti", "8g", 0, 0.5, 0.1097], ["Fe", "2a", 0, 0, 0], ["Ni", "2b", 0, 0, 0.5]], "relaxed_in": "r²SCAN", "starting_structure": "a calculated one from the Alexandria database"}, "ground_state": {"method": "r²SCAN", "program": "dft", "energy_above_hull_meV_per_atom": 53}, "notes_on_the_results": {"notes": ["By their coarse meshes of k-points, the list's energies can be several meV off.", "The magnetic order is undecided, since the lowest states are too close to rank with confidence. One of them has a net moment of 0.8 μB per formula unit, and the values are for another. Spins are parallel out to 5.97 Å, and opposed in all of the Fe–Fe pairs at 7.42 Å and in none at 8.44 Å. The spins form alternating (001) layers, 6.8 Å apart.", "This is the lowest state found from 15 collinear starts. The list's distances and energies, per Fe, are from rougher runs with fewer k-points, on the structure relaxed from parallel spins. With the two compared states relaxed and with the full k-points, this state lies 0.9 meV per Fe below parallel spins. The list leaves out further states, from +25 up."]}}